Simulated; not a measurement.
{"formula": "PrCd2", "space_group": "P6/mmm", "property": "orbital make-up of the electronic states", "method": {"name": "r²SCAN, with Löwdin's projections of the states", "program": "our DFT code", "known_error": "In our tests on 61 crystals, our DFT code and VASP agreed within 0.05 eV on a centre and 1 point on a share nine times in ten, but another choice of orbitals often changes a share by 10 to 60% of itself, and typically moves a centre by 0.1 eV, or by 0.3 for an early metal's d and 0.7 for a metal's p."}, "notes": ["Our DFT code projects the states on free atoms' orbitals, made orthogonal by Löwdin's method, and our own script averages over energy, so counts and shares are approximate.", "A shell's centre is the mean energy of the middle 80% of its filled states, over all its element's atoms, and its marks are the means around their 10% and 90% points. Its count includes its share of the bonds, so a formally empty shell has one too.", "In our tests against measurement (in arXiv:1505.05245 and arXiv:2007.11150), r²SCAN put the d states of Zn and Cd 1.6 to 3.2 eV too high.", "Energies are from the Fermi level, and states are counted down to −17 eV. A shell may have gaps between its marks, so its centre is a mean and needn't be a level. Weight in a distant band can pull a mark far out, and the centre too.", "Densities of states are of both spins, and are converged to about 5%, except beside narrow peaks and in dips. Those at the Fermi level are averaged over about 0.1 eV, so beside a steep edge they take in its tail.", "The rest of the states lies in shells that aren't named, such as most elements' outer s, or in no orbital, as between the atoms. Most metals' empty p shells aren't projected on, so their neighbours' counts and shares take in part of that weight.", "The d shell of Pr is wide enough to take in part of the neighbours' states, so its weight in the filled states and at the Fermi level can be too high.", "The remaining notes are on the crystal's structure and ground state.", "A measured crystal that otherwise matches it is reported with a distortion to a lower symmetry, which the calculated one lacks.", "Pr is calculated as trivalent, with its 4f electrons held in the core, so their moment and levels are left out. Its PAW file is pslibrary's, regenerated with an added f projector that was set by agreement with VASP."], "structure": {"cell": {"a": 5.037, "c": 3.561}, "sites": [["Pr", "1a", 0, 0, 0], ["Cd", "2d", "1/3", "2/3", 0.5]], "relaxed_in": "r²SCAN", "starting_structure": "a measured one from the Crystallography Open Database"}, "values": {"filled_shells": {"Pr 5d": {"electrons_per_atom": 2.8, "centre_eV": -1.63, "lower_mark_eV": -4.8, "upper_mark_eV": -0.2}, "Cd 4d": {"electrons_per_atom": 9.9, "centre_eV": -9.02, "lower_mark_eV": -9.4, "upper_mark_eV": -8.6}}, "states_at_the_fermi_level_per_eV_per_atom": 0.79, "mean_states_per_eV_per_atom_in_ranges_from_the_fermi_level": {"−1.5 to 0 eV": 0.65, "−0.3 to 0 eV": 0.74, "0 to 0.3 eV": 0.84, "0 to 1.5 eV": 0.54}, "shares_at_the_fermi_level_percent": {"Pr 5d": 61, "Cd 4d": 1, "the rest": 38}, "states_at_the_fermi_level_per_eV_per_atom_of_its_element": {"Pr 5d": 1.44, "Cd 4d": 0.013}}, "ground_state": {"method": "r²SCAN", "program": "our DFT code", "energy_above_hull_meV_per_atom": 0, "magnetic_order_without_4f_moments": "none"}, "notes_on_the_results": {"notes": ["Within 1.5 eV of the Fermi level the density of states, per eV and atom and averaged over about 0.1 eV, is highest (0.92) at −1.00 eV. It stays above half of that from −1.33 to +0.72 eV. Within 1.5 eV of the Fermi level it is lowest (0.25) at +1.20 eV.", "The remaining notes are on the crystal's structure and ground state.", "The crystal's relaxation began in space group P-3m1 with 3 atoms in the primitive cell, and ended within 0.03 Å of the higher symmetry of space group P6/mmm.", "An estimate puts this formula's other structure higher. It rests on a stored DFT result in VASP's r²SCAN, shifted by a fit to the scale of our DFT code's r²SCAN. Only the shift depends on a structure that a learned potential relaxed."]}, "run_times": {"this_property": ["Our DFT code, r²SCAN single point with density of states (3 atoms, 640 k-points, 4,050-point k-mesh for the density of states): 21 s on 4 vCPUs (AMD EPYC)."]}}